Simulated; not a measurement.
{"formula": "Sc5Au2Ga2", "space_group": "Cmce", "property": "optical response and colour of a metal", "method": {"name": "r²SCAN", "program": "dft", "known_error": "In our tests on 21 metals, its reflectance near 633 nm missed the measured one by 4 percentage points in the median, but by 19 to 28 in copper, TiN and AuAl₂, and in an earlier test by 38 in VN."}, "notes": ["The spectrum is that of independent particles, without local fields or spin–orbit coupling. The free electrons' damping isn't calculated, but taken as 0.1 eV. The transitions between bands are smeared by 0.1 eV, and their lifetimes, which would smooth peaks and dips, are left out.", "A reflectance is a flat surface's at normal incidence, and the colour is that of its mirror reflection in daylight. They and ε are means over polarisations. The film is free-standing and has that mean ε, and the sunlight is AM1.5G. The sphere is far smaller than the wavelength, and a value for a range is a mean over photon energy.", "r²SCAN puts the filled d bands of Au too high, so any transitions from them begin too low, in a true metal by some tenths of an eV.", "The lowest plasmon is taken as the first energy at which ε₁ rises through zero with an ε₂ under 2, or under 5 if that zero is sharp. The strongest peak of energy loss can lie far higher. Over 8 eV ε₁ often grazes zero, so the plasmon can be many eV wide, and another zero could have counted. Its energy hasn't been tested against measurement."], "structure": {"cell": {"a": 14.732, "b": 7.083, "c": 7.083}, "sites": [["Sc", "4a", 0, 0, 0], ["Sc", "16g", 0.1359, 0.1803, 0.3271], ["Au", "8d", 0.2105, 0, 0], ["Ga", "8f", 0, 0.1238, 0.624]], "relaxed_in": "r²SCAN", "starting_structure": "a calculated one from the Alexandria database"}, "values": {"unscreened_plasma_energy_of_free_electrons_eV": 2.19, "least_unscreened_plasma_energy_over_polarisations_eV": 1.81, "polarisation_of_plasmon_and_onset": "along c", "lowest_plasmon_eV": 13.39, "interband_onset_eV": null, "reflectance_percent": {"450 nm": 44, "550 nm": 49, "633 nm": 56, "650 nm": 57}, "permittivity_at_633_nm": {"ε1": -4.9, "ε2": 13}, "interband_ε2": {"0.5 eV": 63, "0.75 eV": 63, "1 eV": 48, "1.25 eV": 32, "1.5 eV": 20, "2 eV": 12, "3 eV": 9.3, "5 eV": 7.5}, "plasmonic_quality_−ε1/ε2_at_633_nm": 0.37, "colour_CIELAB": {"L*": 76, "a*": 3, "b*": 5, "C*": 6}, "sunlight_absorbed_by_an_opaque_piece_percent": 42, "daylight_through_a_10_nm_film_percent": 36, "width_of_hyperbolic_range_eV": 0.0, "absorption_of_a_small_sphere_in_water_um2_per_um3": {"400 to 700 nm": 23, "700 to 1350 nm": 5.5}, "mean_interband_ε2_from_800_to_2500_nm": 45}, "ground_state": {"method": "r²SCAN", "program": "dft", "energy_above_hull_meV_per_atom": 30, "magnetic_order": "none"}, "notes_on_the_results": {"notes": ["The free electrons' plasma energy is 2.19 eV (1.8 along a, 2.1 along b and 2.6 along c). The plasmon is given for light polarised along c, where the crystal conducts best. That polarisation's ε₁ first rises through zero at 0.39 eV, but with an ε₂ of 91 that is too damped to count as a plasmon. The lowest zero that is sharp, or has little loss, is the plasmon at 13.39 eV.", "Up to 8 eV, the mean ε₂ of the transitions between bands has a local peak of 11 at 5.8 eV. For light polarised along c, the ε₂ of the transitions between bands is already over 1 at 0.3 eV, the lowest energy that is looked at, so no onset is given. A clear window, in which it stays under 1 just above the plasmon, is looked for only where the plasmon lies under 5 eV.", "At 633 nm, by axis, ε is 0.30 + 12i along a, −6.6 + 13i along b and −8.5 + 14i along c. Depending on the polarisation, it reflects 45% along a, 59% along b and 63% along c, a contrast of 17 points by the unrounded values.", "Between 0.5 and 5 eV, a small sphere of it in water absorbs with its most prominent peak at 4.31 eV, where its cross-section for each volume is 48 μm² per μm³ and ε is −0.29 + 5.3i for the polarisation that absorbs most. The sphere's plasmon needs ε₁ near −3.5 and a small ε₂.", "From 1.93 eV to 4.35 eV, ε₁ is negative for one polarisation and positive for another, and that is the widest of several such stretches. But to count as hyperbolic it has to be larger in size than ε₂ in both, and no such range is 0.05 eV wide. Within that stretch it comes nearest at 2.32 eV, where ε is 2.6 + 12i along a, −2.0 + 11i along b and −4.2 + 10i along c."]}, "run_times": {"this_property": ["r²SCAN single point with independent-particle optics (18 atoms, 144 k-points, 36-point k-mesh for the optics, 277 bands, k·p interpolation between the k-points): 4.3 min on 4 vCPUs (Intel Xeon)."]}}